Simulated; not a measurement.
{"formula": "Co2Ni7Pt2", "space_group": "C2/m", "property": "Bader charges", "method": {"name": "r²SCAN, with Bader's analysis of the density", "program": "our DFT code", "known_error": "In our tests on over 100 crystals, our DFT code's and VASP's mean charges of an element differed by 0.01 e in the median, and by about 0.3 e at most, in perchlorates, where our DFT code's match a calculation with all the electrons."}, "notes": ["Sites are numbered by element in the order of the structure's list, and are given only where an element's atoms differ by 0.05 e or more.", "A Bader charge is not an oxidation state: in a salt it's usually smaller, and in an alloy it also counts how the atoms share the space.", "Our own script averages the atoms' charges, and gives any maximum of the density on a bond between two like atoms of a non-metal or metalloid to those atoms.", "Electrons between the atoms, as in an electride, count as an atom's unless the density has a maximum there.", "The values leave out spin–orbit coupling.", "The remaining notes are on the crystal's structure and ground state.", "r²SCAN puts the magnetic metals Cr, Fe and Co too low in energy beside many of their compounds, so one that has been made can seem unstable, most of all where that element is among its competing phases.", "r²SCAN can give a metal moments that are too large, or that the real one lacks, and can choose the wrong order."], "values": {"mean_charges_e": {"Co": 0.17, "Ni": 0.11, "Pt": -0.56}, "charges_of_unlike_sites_e": {"Ni1": 0.31, "Ni2": -0.01, "Ni3": 0.05, "Ni4": 0.19}, "mean_basin_volumes_Å3": {"Co": 10.7, "Ni": 10.5, "Pt": 16.2}}, "structure": {"cell": {"a": 7.929, "b": 3.604, "c": 9.238, "beta": 105.84}, "sites": [["Co", "4i", 0.3608, 0, 0.5408], ["Ni", "2a", 0, 0, 0], ["Ni", "4i", 0.0895, 0, 0.6278], ["Ni", "4i", 0.1801, 0, 0.2846], ["Ni", "4i", 0.4601, 0, 0.1971], ["Pt", "4i", 0.2722, 0, 0.899]], "relaxed_in": "r²SCAN", "starting_structure": "a calculated one from the Alexandria database"}, "ground_state": {"method": "r²SCAN", "program": "our DFT code", "energy_above_hull_meV_per_atom": 35, "magnetic_order": "ferromagnetic"}, "run_times": {"this_property": ["Our DFT code, r²SCAN single point with Bader charges (11 atoms, 784 k-points, spin-polarised): 2.1 min on 16 vCPUs (AMD EPYC)."]}}